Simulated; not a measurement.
{"formula": "Y5Nb2O12", "space_group": "C2/m", "property": "surface energy and band edges", "of": {"face": "(1 1 0)", "terminations": ["YO2, with 2 O at 0.52 Å beneath it as cut", "2 O, with Nb at 0.73 Å beneath it as cut"]}, "method": {"name": "r²SCAN on a slab, with HSE06 for the band edges that are marked so", "program": "dft", "known_error": "We haven't tested such a face's values against measurement."}, "notes": ["The slab was started in the crystal's magnetic order, and no other was tried at the face.", "The cut breaks 12.4 Y–O (2.28 to 2.34 Å) and 4.1 Nb–O (2.01 Å) bonds per nm², for the two new faces together.", "The slab's two sides differ, so its energy and stress are their means, and any pair of numbers is in the order of the terminations.", "The slab's atoms weren't shaken in DFT, so any distortion that orders the orbitals at the face may have been missed. In our tests with a U on six faces whose ions have a choice of orbitals, shaking lowered two surface energies, by 12 and 23%.", "The slab is bare and stoichiometric. A learned potential (PET-OMat) chose its cut and starting positions, from which r²SCAN relaxed it, with its middle held. A reconstruction may have been missed.", "The remaining notes are on the crystal's structure and ground state.", "r²SCAN can choose the wrong magnetic order, or give one to a crystal that really has none."], "caution": "Some of these results are doubtful; see the notes after them.", "values": {"mean_surface_energy_J_per_m2": 1.2, "ionisation_energy_eV": null, "electron_affinity_eV": null, "mean_tensile_surface_stress_averaged_over_directions_N_per_m": 0.6, "outer_atoms_move_out_from_slab_middle_A": [{"O": 0.03, "Y": -0.46}, {"O": 0.12}]}, "structure": {"cell": {"a": 12.322, "b": 5.88, "c": 7.391, "beta": 107.58}, "sites": [["Y", "2a", 0, 0, 0], ["Y", "4i", 0.3021, 0, 0.1372], ["Y", "4i", 0.3095, 0, 0.6753], ["Nb", "4h", 0, 0.2369, 0.5], ["O", "4i", 0.0007, 0, 0.3043], ["O", "4i", 0.4993, 0, 0.6903], ["O", "8j", 0.1541, 0.2509, 0.074], ["O", "8j", 0.1652, 0.2652, 0.5846]], "relaxed_in": "r²SCAN", "starting_structure": "a calculated one from the Alexandria database", "slab": {"atoms": 114, "thickness_A": 15.8, "surface_cell": {"a": 8.59, "b": 11.35, "gamma": 94.7}}}, "ground_state": {"method": "r²SCAN", "program": "dft", "energy_above_hull_meV_per_atom": 17, "magnetic_order": "antiferromagnetic"}, "notes_on_the_results": {"notes": ["Once relaxed, the slab seems to have an electric field inside, which tilts its levels from one face to the other. So its levels are unreliable, and aren't given as values.", "Relaxing moves O atoms by up to 1.1 Å, so the values are of a face that has rearranged, and may no longer end as it was cut.", "The remaining notes are on the crystal's structure and ground state.", "Where a spin is spread over several atoms, as here, the gap in r²SCAN was typically about half of HSE06's in our tests."]}, "run_times": {"this_property": ["The learned potential PET-OMat, first guess at the structure, which DFT may not use (38 atoms): 12 s on 4 vCPUs (AMD EPYC).", "The learned potential PET-OMat, screening and relaxations of candidate slabs, 5 runs: from 78 s (at most 96 atoms, 1 face) to 7.2 min (at most 200 atoms, 7 faces) on 16 vCPUs, summing to 17 min.", "r²SCAN relaxation in a fixed cell, 7 runs (spin-polarised, cell with vacuum): from 2.5 min (76 atoms, 6 k-points, 7 steps) to 13 min (228 atoms, 4 k-points, 10 steps) on 16 vCPUs, summing to 48 min.", "r²SCAN relaxation in a fixed cell, 2 runs (76 atoms, spin-polarised, cell with vacuum): 6 s (12 k-points, 7 steps) and 7 s (30 k-points, 2 steps) on one H100 GPU.", "r²SCAN single point, 16 runs: from 19 s (76 atoms, 4 k-points, cell with vacuum) to 10 min (76 atoms, 56 k-points, spin-polarised, cell with vacuum) on 16 vCPUs, summing to 53 min.", "r²SCAN single point (38 atoms, 99 k-points): 42 s on 4 vCPUs (AMD EPYC 9R45).", "r²SCAN single point (114 atoms, 48 k-points, spin-polarised, cell with vacuum): 20 min on 32 vCPUs (AMD EPYC).", "r²SCAN single point with band energies, 4 runs (spin-polarised): from 14 s (38 atoms, 18 k-points, bands at 1 k-point) to 14 min (228 atoms, 9 k-points, bands at 14 k-points, cell with vacuum) on 16 vCPUs (AMD EPYC), summing to 22 min.", "HSE06 single point with band energies (38 atoms, 18 k-points, bands at 7 k-points, spin-polarised): 70 s on 32 vCPUs (AMD EPYC).", "HSE06 single point, 2 runs (76 atoms, cell with vacuum): 32 min (4 k-points) and 1.7 h (9 k-points, spin-polarised) on 32 vCPUs (AMD EPYC).", "Together these used 119 vCPU-hours and 13 s of an H100.", "These runs were for 4 cuts of its faces together."]}}